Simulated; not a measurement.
{"formula": "YCo4Ge6", "space_group": "I-42m", "property": "relaxed structure and formation energy", "method": {"name": "r²SCAN", "program": "dft", "known_error": "On alloys and other crystals with few anions or none in our tests, it missed measured formation enthalpies by 0.05 eV per atom and volumes by 1.5% on average. Its competing phases and elements may have used any of our builds. Put on one zero, their energies agreed within 0.13 meV per atom in nine of ten, but about one magnetic run in fifty ended in another state."}, "notes": ["A learned potential took the relaxation's first steps, and DFT finished it. No distortion of lower symmetry was looked for, except any that an order of spins or orbitals brings, so the crystal may be unstable against one.", "The hull is built from a list of measured and predicted phases of these elements, in the same method. Most of those were relaxed by a learned potential and then loosely by DFT, which in a few left the potential's cell as it was.", "In our tests the cohesive energies of 22 transition metals missed by 0.4 eV per atom on average, and a compound carries its elements' errors in proportion.", "The states at the Fermi level are averaged over about 0.1 eV.", "A label such as Ge1 counts that element's sites, in the structure's order.", "The formation energy is relative to hcp Y (ferromagnetic in r²SCAN, unlike the real metal; the moments lower that metal by about 40 meV per Y atom), ferromagnetic fcc Co (lower in r²SCAN than its usual form) and diamond Ge.", "Our list of phases has no other structure of this formula, so none was compared.", "r²SCAN puts the magnetic metals Cr, Fe and Co too low in energy beside many of their compounds, so one that has been made can seem unstable, most of all where that element is among its competing phases. In our tests, the formation energies of CoSb, Co₂P, Zr₂Co, HfCo₂, FeGe, FeSi and Cr₃Si lay about 0.1 to 0.2 eV per atom above measured ones, but those of Pt's alloys with Cr or Fe (CrPt₃, FePt, FePt₃ and Fe₃Pt) lay about as far below."], "structure": {"cell": {"a": 6.238, "c": 8.497}, "sites": [["Y", "2a", 0, 0, 0], ["Co", "8i", 0.1747, 0.1747, 0.4142], ["Ge", "4c", 0, 0.5, 0], ["Ge", "8i", 0.1777, 0.1777, 0.6959]], "relaxed_in": "r²SCAN", "before_relaxation": {"source": "a calculated one from the Alexandria database", "space_group": "I-42m", "cell": {"a": 6.295, "c": 8.584}, "sites": [["Y", "2a", 0, 0, 0], ["Co", "8i", 0.1754, 0.1754, 0.4161], ["Ge", "4c", 0, 0.5, 0], ["Ge", "8i", 0.177, 0.177, 0.6977]]}}, "values": {"formation_energy_eV_per_atom": -0.273, "energy_above_hull_meV_per_atom": 18, "cohesive_energy_eV_per_atom": 4.48, "band_gap_eV": 0.0, "states_at_fermi_level_per_eV_per_atom": 0.4, "unenhanced_sommerfeld_coefficient_mJ_per_K2_per_mol_of_atoms": 0.95, "density_g_per_cm3": 7.64, "volume_Å3_per_atom": 15.03, "magnetic_order": "none", "dimensions_of_bonding": 3, "is_polar": false, "nearest_neighbours_Å": {"Co–Ge": 2.27, "Y–Co": 2.96}, "neighbours": {"Y": "4 Co at 2.96 Å and 12 Ge (4 at 3.02, 4 at 3.12 and 4 at 3.29 Å)", "Co": "6 Ge (1 at 2.27, 3 at 2.39 and 2 at 2.42 Å), 2 Co at 2.62 Å and 1 Y at 2.96 Å", "Ge1": "4 Co at 2.42 Å, 4 Ge at 2.84 Å and 2 Y at 3.12 Å", "Ge2": "4 Co (1 at 2.27 and 3 at 2.39 Å), 3 Ge (2 at 2.84 and 1 at 3.14 Å) and 2 Y at 3.02 and 3.29 Å"}, "lowest_mixture_of_other_formulas": [{"formula": "YCo2Ge2", "space_group": "I4/mmm", "share_of_atoms": 0.455, "formation_energy_eV_per_atom": -0.557, "structure_is_from": "the Materials Project"}, {"formula": "CoGe", "space_group": "Pnma", "share_of_atoms": 0.364, "formation_energy_eV_per_atom": -0.104, "structure_is_by_analogy": true}, {"formula": "Ge", "share_of_atoms": 0.182}], "energy_above_that_mixture_meV_per_atom": 18}, "notes_on_the_results": {"notes": ["The relaxed crystal is itself among the listed phases, one from Alexandria.", "No lower state came from starting with parallel or opposed spins."]}, "run_times": {"relaxation_and_ground_state": ["The learned potential PET-OMat, first guess at the structure, which DFT may not use (11 atoms): 9 s on 4 vCPUs (Intel Xeon).", "r²SCAN single point, 11 runs: from 6 s (11 atoms, 192 k-points, light settings) to 59 s (22 atoms, 96 k-points, spin-polarised, light settings) on 4 vCPUs, summing to 5.2 min.", "r²SCAN relaxation, 2 runs (11 atoms): 24 s (8×8×8 k-mesh, 3 steps) and 32 s (6×6×6 k-mesh, 6 steps) on 4 vCPUs (Intel Xeon).", "r²SCAN single point with band energies (11 atoms, 7×7×7 k-mesh, bands at 145 k-points): 54 s on 4 vCPUs (Intel Xeon Platinum 8175M).", "Together these used 29 vCPU-minutes."]}}